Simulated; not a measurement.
{"formula": "Li4Ge3SiO10", "space_group": "P1", "property": "relaxed structure and formation energy", "method": {"name": "r²SCAN", "program": "dft", "known_error": "On oxides and halides in our tests, it missed measured formation enthalpies by 0.07 eV per atom and volumes by 1% on average. Its competing phases and elements may have used any of our builds. Put on one zero, their energies agreed within 0.13 meV per atom in nine of ten, but about one magnetic run in fifty ended in another state."}, "notes": ["A learned potential took the relaxation's first steps, and DFT finished it. No distortion of lower symmetry was looked for, except any that an order of spins or orbitals brings, so the crystal may be unstable against one.", "The hull is built from a list of measured and predicted phases of these elements, in the same method. Most of those were relaxed by a learned potential and then loosely by DFT, which in a few left the potential's cell as it was.", "A label such as Li1 counts that element's sites, in the structure's order.", "Our list of phases has no other structure of this formula, so none was compared.", "The relaxed crystal is itself among the listed phases, one from the Materials Project.", "The gap in r²SCAN is typically 20 to 30% too narrow, by our tests."], "structure": {"cell": {"a": 4.926, "b": 6.007, "c": 7.911, "alpha": 89.57, "beta": 72.11, "gamma": 89.92}, "sites": [["Li", "1a", 0, 0, 0], ["Li", "1a", 0.1092, 0.7079, 0.7738], ["Li", "1a", 0.4979, 0.703, 0.005], ["Li", "1a", 0.6097, 0.0005, 0.7787], ["Ge", "1a", 0.4052, 0.1905, 0.1867], ["Ge", "1a", 0.687, 0.5052, 0.6057], ["Ge", "1a", 0.9085, 0.5094, 0.1785], ["Si", "1a", 0.1875, 0.1961, 0.6072], ["O", "1a", 0.015, 0.0199, 0.7496], ["O", "1a", 0.0257, 0.4429, 0.6316], ["O", "1a", 0.2304, 0.1101, 0.4058], ["O", "1a", 0.2738, 0.4606, 0.1562], ["O", "1a", 0.3721, 0.0074, 0.032], ["O", "1a", 0.5027, 0.245, 0.6341], ["O", "1a", 0.5086, 0.6931, 0.7585], ["O", "1a", 0.7285, 0.6058, 0.3916], ["O", "1a", 0.7736, 0.2384, 0.1572], ["O", "1a", 0.8772, 0.6923, 0.0213]], "relaxed_in": "r²SCAN", "before_relaxation": {"source": "a calculated one from the Alexandria database", "space_group": "P1", "cell": {"a": 5.008, "b": 6.109, "c": 8.006, "alpha": 89.6, "beta": 72.03, "gamma": 89.9}, "sites": [["Li", "1a", 0, 0, 0], ["Li", "1a", 0.1097, 0.7053, 0.7713], ["Li", "1a", 0.4972, 0.7013, 0.0058], ["Li", "1a", 0.6106, 0.001, 0.7759], ["Ge", "1a", 0.4039, 0.1903, 0.1852], ["Ge", "1a", 0.6857, 0.5035, 0.6044], ["Ge", "1a", 0.9071, 0.5076, 0.1775], ["Si", "1a", 0.1865, 0.1961, 0.6058], ["O", "1a", 0.0169, 0.019, 0.7468], ["O", "1a", 0.0221, 0.44, 0.6318], ["O", "1a", 0.2312, 0.1102, 0.4046], ["O", "1a", 0.2713, 0.4585, 0.1541], ["O", "1a", 0.3731, 0.0067, 0.0317], ["O", "1a", 0.4985, 0.2458, 0.634], ["O", "1a", 0.5106, 0.6918, 0.7563], ["O", "1a", 0.7293, 0.6055, 0.3905], ["O", "1a", 0.7713, 0.2386, 0.155], ["O", "1a", 0.8776, 0.691, 0.0215]]}}, "values": {"formation_energy_eV_per_atom": -2.212, "energy_above_hull_meV_per_atom": 17, "cohesive_energy_eV_per_atom": 5.05, "band_gap_eV": 4.6, "gap_is_direct": true, "least_direct_gap_eV": 4.6, "density_g_per_cm3": 3.23, "volume_Å3_per_atom": 12.38, "magnetic_order": "none", "dimensions_of_bonding": 3, "is_polar": true, "nearest_neighbours_Å": {"Si–O": 1.58, "Ge–O": 1.7, "Li–O": 1.91}, "neighbours": {"Li1, Li2 and Li4": "4 O at 1.93 to 2.07 Å [LiO₄, with angles of 91 to 127°]", "Li3": "4 O at 1.91 to 1.98 Å [LiO₄ tetrahedron, angles 93 to 122°]", "Ge1, Ge2 and Ge3": "4 O at 1.70 to 1.79 Å [GeO₄ tetrahedron, angles 103 to 114°]", "Si": "4 O at 1.58 to 1.67 Å [SiO₄ tetrahedron, angles 105 to 112°]", "O1": "1 Si at 1.58 Å and 3 Li (1 at 1.94, 1 at 1.95 and 1 at 1.96 Å)", "O2 and O6": "1 Si at 1.66 to 1.67 Å, 1 Ge at 1.78 to 1.79 Å (Si–O–Ge 127°) and 1 Li at 2.02 to 2.07 Å", "O3": "1 Si at 1.63 Å and 1 Ge at 1.75 Å (Si–O–Ge 139°)", "O4 and O9": "2 Ge at 1.78 to 1.79 Å (122° apart) and 1 Li at 1.98 to 2.00 Å", "O5, O7 and O10": "1 Ge at 1.70 Å and 3 Li at 1.91 to 1.99 Å", "O8": "2 Ge at 1.75 Å (134° apart)"}, "shortest_distances_of_other_pairs_Å": {"Li–Li": 2.45, "Li–Si": 2.99, "Li–Ge": 3.0, "Ge–Si": 3.08, "Ge–Ge": 3.12}, "lowest_mixture_of_other_formulas": [{"formula": "Li2GeO3", "space_group": "C2/c", "share_of_atoms": 0.5, "formation_energy_eV_per_atom": -2.133, "structure_is_by_analogy": true}, {"formula": "Li2Si2O5", "space_group": "Ccc2", "share_of_atoms": 0.25, "formation_energy_eV_per_atom": -2.833, "structure_is_from": "the Materials Project"}, {"formula": "GeO2", "space_group": "P4_2/mnm", "share_of_atoms": 0.25, "formation_energy_eV_per_atom": -1.818, "structure_is_from": "the Materials Project"}], "energy_above_that_mixture_meV_per_atom": 17}, "measured": ["Measured on Li2(Si0.25Ge0.75)2O5 (alloy, orthorhombic, Aem2): density 3.3 g/cm³ (single crystal, directly measured density).", "Measured on Li2(Si0.25Ge0.75)2O5 (alloy, orthorhombic, Aem2): density 3.27 g/cm³ (single crystal, X-ray density)."], "notes_on_the_results": {"notes": ["Through its 4 O, Li1 shares an edge with 1 Li, and corners with 4 Li (Li–O–Li 99 to 104°), 4 Ge and 1 Si. Through their 4 O, Li2 and Li4 each share an edge with 1 Li, and corners with 4 Li (Li–O–Li 99 to 104°), 3 Ge and 2 Si. Through its 4 O, Li3 shares an edge with 1 Li, and corners with 4 Li (Li–O–Li 102 to 104°) and 5 Ge. Through its 4 O, Ge1 shares corners with 5 Li, 2 Ge (Ge–O–Ge 122°) and 1 Si. Through its 4 O, Ge2 shares corners with 5 Li, 1 Ge (Ge–O–Ge 134°) and 2 Si. Through its 4 O, Ge3 shares corners with 5 Li and 3 Ge (Ge–O–Ge 122 to 134°). Through its 4 O, Si shares corners with 5 Li and 3 Ge.", "The formation energy is relative to bcc Li, diamond Ge, diamond Si and O₂ molecules.", "The Li₂GeO₃ in the mixture lies 5 meV per atom below a measured form, which is in space group Cmc2_1 (COD 8103600).", "No moments survive from a start with parallel spins.", "The band gap is direct, at Γ."]}, "run_times": {"relaxation_and_ground_state": ["The learned potential PET-MAD, first guess at the structure, which DFT may not use (18 atoms): 12 s on 4 vCPUs (Intel Xeon).", "r²SCAN single point, 2 runs (18 atoms): 10 s (48 k-points, spin-polarised) and 12 s (168 k-points) on 16 vCPUs (AMD EPYC).", "r²SCAN relaxation (18 atoms, 48 k-points, 4 steps): 14 s on 16 vCPUs (Intel Xeon).", "r²SCAN single point with band energies (18 atoms, 48 k-points, bands at 189 k-points): 19 s on 16 vCPUs (AMD EPYC).", "r²SCAN single point with band energies (18 atoms, 48 k-points, bands at 15 k-points): 14 s on 4 vCPUs (AMD EPYC).", "Together these used 16 vCPU-minutes."]}}